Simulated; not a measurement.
{"formula": "Y4SnTe2S", "space_group": "Imma", "property": "electric field gradients and quadrupole couplings", "method": {"name": "r²SCAN+rVV10", "program": "dft", "known_error": "In our tests on 74 crystals, 83 quadrupole couplings of various elements lay typically 10% from the measured ones, and within 25% four times in five, though small ones can be far off."}, "notes": ["The gradients are for atoms at rest. Vzz is the tensor's principal value of largest size. A coupling is the size of eQVzz/h, for the isotope's tabulated quadrupole moment Q (Stone, IAEA, INDC(NDS)-0833, 2021). A site's number counts its element's sites in the structure's order.", "Spin–orbit coupling is left out, which can move the gradients at and beside Sn and Te. In our tests it moved some heavy elements' by next to nothing, and Bi's in Bi₂Se₃ by over half."], "caution": "Some of these results are doubtful; see the notes after them.", "values": {"sites": {"Y1": {"Vzz_1e21_V_per_m2": -4.51, "asymmetry": 0.15}, "Y2": {"Vzz_1e21_V_per_m2": 4.71, "asymmetry": 0.01}, "Sn": {"Vzz_1e21_V_per_m2": -0.72, "asymmetry": 0.72}, "Te1": {"Vzz_1e21_V_per_m2": 5.4, "asymmetry": 0.12}, "Te2": {"Vzz_1e21_V_per_m2": 4.31, "asymmetry": 0.86}, "S": {"Vzz_1e21_V_per_m2": 1.15, "asymmetry": 0.45, "Vzz_axis": "at 46° to its shortest bond (to Y)", "isotope": "33S", "quadrupole_coupling_size_MHz": 1.94, "highest_NQR_line_MHz": 1.0}}}, "structure": {"cell": {"a": 8.467, "b": 8.566, "c": 12.039}, "sites": [["Y", "8h", 0, 0.0255, 0.7548], ["Y", "8i", 0.2414, 0.25, 0.9879], ["Sn", "4a", 0, 0, 0], ["Te", "4b", 0, 0, 0.5], ["Te", "4c", 0.25, 0.25, 0.25], ["S", "4d", 0.25, 0.25, 0.75]], "relaxed_in": "r²SCAN+rVV10", "starting_structure": "a calculated one from the Alexandria database"}, "ground_state": {"method": "r²SCAN+rVV10", "program": "dft", "energy_above_hull_meV_per_atom": 51, "magnetic_order": "none"}, "notes_on_the_results": {"notes": ["By Löwdin's projections, S's p orbital along the axis of Vzz holds 1.57 electrons, and the two across it 1.59 each on average. These counts move charge from anions to cations, so they compare only between sites with like neighbours, and to about 0.03 electron. In our tests an imbalance of under 0.2 electron followed the gradient poorly.", "At Y1, Y2, Sn, Te1 and Te2, a coarser mesh of k-points may change the gradient by up to a quarter, or by 0.04 × 10²¹ V/m² where it is small.", "Where the asymmetry is near 1, Vzz's sign and axis say little."]}, "run_times": {"this_property": ["r²SCAN+rVV10 single point with electric field gradients, 2 runs (16 atoms): 10 s (192 k-points) and 29 s (432 k-points) on 16 vCPUs.", "r²SCAN+rVV10 single point (16 atoms, 192 k-points): 19 s on 16 vCPUs (AMD EPYC).", "Together these used 15 vCPU-minutes."]}}